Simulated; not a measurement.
{"formula": "NiGa2MoO6", "space_group": "C2/c", "property": "Bader charges", "method": {"name": "r²SCAN+U (U = 2.4 eV on Ni and 2.7 eV on Mo), with Bader's analysis of the density", "program": "our DFT code", "known_error": "In our tests on over 100 crystals, our DFT code's and VASP's mean charges of an element differed by 0.01 e in the median, and by about 0.3 e at most, in perchlorates, where our DFT code's match a calculation with all the electrons."}, "notes": ["Sites are numbered by element in the order of the structure's list, and are given only where an element's atoms differ by 0.05 e or more.", "A Bader charge is not an oxidation state: in a salt it's usually smaller, and in an alloy it also counts how the atoms share the space.", "Our own script averages the atoms' charges, and gives any maximum of the density on a bond between two like atoms of a non-metal or metalloid to those atoms.", "The remaining notes are on the crystal's structure and ground state.", "The gap in r²SCAN+U may be too narrow, but a U on Mo or W can also open a gap in a crystal that is really a metal.", "r²SCAN+U can choose the wrong magnetic order, or give one to a crystal that really has none."], "caution": "The crystal's structure or ground state is in some doubt; see the notes after the results.", "values": {"mean_charges_e": {"Ni": 1.35, "Ga": 1.94, "Mo": 2.4, "O": -1.27}, "charges_of_unlike_sites_e": {"O1": -1.24, "O2": -1.28, "O3": -1.3}, "mean_basin_volumes_Å3": {"Ni": 8.8, "Ga": 8.7, "Mo": 10.5, "O": 12.6}}, "structure": {"cell": {"a": 9.694, "b": 8.983, "c": 5.239, "beta": 100.25}, "sites": [["Ni", "4e", 0, 0.0857, 0.25], ["Ga", "8f", 0.1931, 0.4062, 0.3062], ["Mo", "4e", 0, 0.7346, 0.25], ["O", "8f", 0.1101, 0.2534, 0.1059], ["O", "8f", 0.1136, 0.0927, 0.6258], ["O", "8f", 0.1353, 0.4196, 0.6254]], "relaxed_in": "r²SCAN+U (U = 2.4 eV on Ni and 2.7 eV on Mo)", "starting_structure": "a calculated one from the Alexandria database"}, "ground_state": {"method": "r²SCAN+U", "program": "our DFT code", "energy_above_hull_meV_per_atom": 62, "magnetic_order": "antiferromagnetic", "kind_of_order_is_decided_in_this_method": false}, "notes_on_the_results": {"notes": ["The remaining notes are on the crystal's structure and ground state.", "The magnetic order is undecided, since the lowest states are too close to rank with confidence.", "In rougher runs, whose k-points may differ, another magnetic order lies only 0.7 meV per Ni or Mo atom above the one that is given, and has a gap in r²SCAN+U that is about 0.3 eV narrower.", "In its magnetic order, a distortion strains the crystal by up to 0.3% and shifts atoms by up to 0.01 Å, which is averaged out in the structure that is given."]}, "run_times": {"this_property": ["Our DFT code, r²SCAN+U single point with Bader charges (40 atoms, 128 k-points, spin-polarised): 2.2 min on 16 vCPUs (AMD EPYC)."]}}